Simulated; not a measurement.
{"formula": "KLiCeO3", "space_group": "P2_1/m", "property": "Bader charges", "method": {"name": "r²SCAN, with Bader's analysis of the density", "program": "our DFT code", "known_error": "In our tests on over 100 crystals, our DFT code's and VASP's mean charges of an element differed by 0.01 e in the median, and by about 0.3 e at most, in perchlorates, where our DFT code's match a calculation with all the electrons."}, "notes": ["Sites are numbered by element in the order of the structure's list, and are given only where an element's atoms differ by 0.05 e or more.", "A Bader charge is not an oxidation state: in a salt it's usually smaller, and in an alloy it also counts how the atoms share the space.", "Our own script averages the atoms' charges, and gives any maximum of the density on a bond between two like atoms of a non-metal or metalloid to those atoms.", "The remaining notes are on the crystal's structure and ground state.", "The gap in r²SCAN is typically 20 to 30% too narrow, by our tests."], "values": {"mean_charges_e": {"K": 0.85, "Li": 0.87, "Ce": 2.28, "O": -1.33}, "charges_of_unlike_sites_e": {"O1": -1.42, "O2": -1.27, "O3": -1.31}, "mean_basin_volumes_Å3": {"K": 20.5, "Li": 2.9, "Ce": 16.8, "O": 18.0}}, "structure": {"cell": {"a": 7.43, "b": 3.558, "c": 7.563, "beta": 104.06}, "sites": [["K", "2e", 0.2405, 0.25, 0.1948], ["Li", "2e", 0.5923, 0.25, 0.0723], ["Ce", "2e", 0.1699, 0.25, 0.6733], ["O", "2e", 0.4529, 0.25, 0.8279], ["O", "2e", 0.8535, 0.25, 0.5329], ["O", "2e", 0.8578, 0.25, 0.1536]], "relaxed_in": "r²SCAN", "starting_structure": "a calculated one from the Alexandria database"}, "ground_state": {"method": "r²SCAN", "program": "our DFT code", "energy_above_hull_meV_per_atom": 38, "magnetic_order": "none"}, "notes_on_the_results": {"notes": ["The basins leave out 3% of the cell, where the density is under 0.001 electrons per bohr³."]}, "run_times": {"this_property": ["Our DFT code, r²SCAN single point with Bader charges (12 atoms, 192 k-points): 59 s on 4 vCPUs (Intel Xeon)."]}}